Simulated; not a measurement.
{"formula": "YRh4Si2", "space_group": "Pnma", "property": "surface energy and work function", "of": {"face": "(1 0 1)", "termination": "Si, with Rh at 0.21 Å beneath it as cut"}, "method": {"name": "r²SCAN on a slab", "program": "dft", "known_error": "In our r²SCAN tests, work functions were 0.2 eV too low on average and up to 0.7 (37 faces of 16 crystals), and five elements' mean surface energies within 21% of measurement; compounds' are untested."}, "notes": ["The surface stress is rough: in our test on one face of a metal, it went from 0.8 to 1.9 N/m with the mesh and the thickness.", "The slab is bare and stoichiometric. A learned potential (PET-OMat) chose its cut and starting positions, from which r²SCAN relaxed it. A reconstruction may have been missed, and no other thickness was tried."], "values": {"surface_energy_J_per_m2": 1.95, "work_function_eV": 4.43, "tensile_surface_stress_averaged_over_directions_N_per_m": 1.4, "outer_atoms_move_out_from_slab_middle_A": {"Si": -0.32}}, "structure": {"cell": {"a": 11.206, "b": 4.091, "c": 9.035}, "sites": [["Y", "4c", 0.1757, 0.25, 0.1492], ["Rh", "4c", -0.0002, 0.25, 0.8852], ["Rh", "4c", 0.1544, 0.25, 0.4933], ["Rh", "4c", 0.2308, 0.25, 0.8185], ["Rh", "4c", 0.4411, 0.25, 0.1734], ["Si", "4c", 0.3637, 0.25, 0.412], ["Si", "4c", 0.442, 0.25, 0.8841]], "relaxed_in": "r²SCAN", "starting_structure": "a calculated one from the Materials Cloud three-dimensional crystals database, as copied in the data set Massive Atomic Diversity", "slab": {"atoms": 56, "thickness_A": 14.1, "surface_cell": {"a": 4.09, "b": 14.39, "gamma": 90.0}}}, "ground_state": {"method": "r²SCAN", "program": "dft", "energy_above_hull_meV_per_atom": 8, "magnetic_order": "none"}, "notes_on_the_results": {"notes": ["The cut breaks 20.4 Rh–Si (2.44 to 2.62 Å), 13.6 Rh–Rh (2.82 to 3.06 Å) and 13.6 Y–Rh (2.76 to 3.12 Å) bonds per nm², for the two new faces together."]}, "run_times": {"this_property": ["The learned potential PET-OMat, first guess at the structure, which DFT may not use (28 atoms): 11 s on 4 vCPUs (AMD EPYC).", "The learned potential PET-OMat, screening and relaxations of candidate slabs, 5 runs: from 48 s (at most 112 atoms, 1 face) to 5.1 min (at most 112 atoms, 12 faces) on 16 vCPUs (AMD EPYC), summing to 12 min.", "r²SCAN relaxation in a fixed cell, 4 runs (cell with vacuum): from 38 s (28 atoms, 36 k-points, 6 steps) to 3.1 min (56 atoms, 36 k-points, 5 steps) on 16 vCPUs, summing to 5.7 min.", "r²SCAN single point, 7 runs: from 56 s (28 atoms, 84 k-points, cell with vacuum) to 2.1 min (56 atoms, 70 k-points, cell with vacuum) on 16 vCPUs, summing to 10 min.", "Together these used 7.4 vCPU-hours.", "These runs were for 4 cuts of its faces together."]}}